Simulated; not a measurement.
{"formula": "InPO3", "space_group": "P-42_1c", "property": "spin–orbit splittings at the band edges", "method": {"name": "r²SCAN with spin–orbit coupling", "program": "dft", "known_error": "In our tests on 11 semiconductors with no atom heavier than tellurium, r²SCAN's split-off energies were typically 5% under the measured ones (in Carrier and Wei, arXiv:cond-mat/0403409), while its gaps are usually too narrow, and its spin splittings have had only one test against measurement (Sakano et al., arXiv:1205.3005)."}, "notes": ["The bands, and so the gap, were made self-consistent with spin–orbit coupling, with no atom moved.", "Coordinates of k are in the reciprocal axes of the conventional cell.", "The remaining notes are on the crystal's structure and ground state.", "The gap of an oxide of Zn, Cd, In or tetravalent Sn in r²SCAN+rVV10 is often half the real one."], "caution": "The crystal's structure or ground state is in some doubt; see the notes after the results.", "values": {"r²SCAN_gap_without_the_coupling_eV": 2.36, "r²SCAN_gap_with_the_coupling_eV": 2.33, "valence_top_at": "Γ", "conduction_bottom_at": "near k = (0.15, 0.15, 0)", "valence_spin_splitting_meV": 0, "valence_spin_splitting_coefficient_α_eV_Å": "under 0.05", "conduction_spin_splitting_meV": 9}, "structure": {"cell": {"a": 7.487, "c": 11.159}, "sites": [["In", "4c", 0, 0, 0.1682], ["In", "4d", 0, 0.5, 0.2115], ["P", "8e", 0.1529, 0.2223, 0.4709], ["O", "8e", 0.0563, 0.8059, 0.4417], ["O", "8e", 0.1128, 0.3181, 0.0435], ["O", "8e", 0.2007, 0.7539, 0.6463]], "relaxed_in": "r²SCAN+rVV10", "starting_structure": "a calculated one from the Alexandria database"}, "ground_state": {"method": "r²SCAN+rVV10", "program": "dft", "energy_above_hull_meV_per_atom": 182, "magnetic_order": "none"}, "notes_on_the_results": {"notes": ["Without the coupling, neither edge is a threefold level that lies clear of the other bands, so no split-off energy is given.", "Spins at the valence edge: the band's two branches lie within 1 meV of each other. Near Γ they have no splitting that is linear in k, or one with a coefficient under 0.05 eV Å.", "Spins at the conduction edge: the band's two branches lie 9.2 meV apart. The edge lies 0.173 Å⁻¹ from Γ, where time reversal makes them meet, and 137 meV lower than the band there. That is more than the splitting, so the edge has been moved by something else, and no linear coefficient describes it. Close to Γ the band's branches part by 2αk, with α of 0.08 eV Å across [0 0 1] and next to nothing along it, which doesn't count as the edge's.", "The remaining notes are on the crystal's structure and ground state.", "The crystal's strongest bonds, judged by their lengths, formed layers before its relaxation, and now form a three-dimensional network."]}, "run_times": {"this_property": ["r²SCAN single point (40 atoms, 18 k-points): 29 s on 4 vCPUs (Intel Xeon).", "r²SCAN single point (40 atoms, 64 k-points): 11 s on 16 vCPUs (AMD EPYC).", "r²SCAN single point with band energies, 5 runs (40 atoms, 18 k-points): from 17 s (bands at 31 k-points) to 30 s (bands at 29 k-points) on 16 vCPUs, summing to 1.9 min.", "r²SCAN+SOC single point with band energies (40 atoms, 18 k-points, with a search for the band edges over many further k-points): 3.4 min on 16 vCPUs (Intel Xeon).", "Together these used 90 vCPU-minutes."]}}